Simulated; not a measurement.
{"formula": "Sr2Ir5Si4", "space_group": "Fmmm", "property": "relaxed structure and formation energy", "method": {"name": "r²SCAN", "program": "our DFT code", "known_error": "On alloys and other crystals with few anions or none in our tests, it missed measured formation enthalpies by 0.05 eV per atom and volumes by 1.5% on average. Its competing phases and elements may have used any of our builds. Put on one zero, their energies agreed within 0.13 meV per atom in nine of ten, but about one magnetic run in fifty ended in another state."}, "notes": ["A learned potential took the relaxation's first steps, and DFT finished it. No distortion of lower symmetry was looked for, except any that an order of spins or orbitals brings, so the crystal may be unstable against one.", "The values with spin–orbit coupling rest on a further run, with no atom moved. All the others leave it out. In our tests on six compounds, our DFT code and VASP differed by 0.01 eV per atom on average in the coupling's effect on the formation energy.", "The hull is built from a list of measured and predicted phases of these elements, in the same method. Most of those were relaxed by a learned potential and then loosely by DFT, which in a few left the potential's cell as it was.", "In our tests the cohesive energies of 22 transition metals missed by 0.4 eV per atom on average, and a compound carries its elements' errors in proportion.", "The states at the Fermi level are averaged over about 0.1 eV.", "A label such as Ir1 counts that element's sites, in the structure's order.", "The formation energy is relative to fcc Sr (ferromagnetic in r²SCAN, unlike the real metal; the moments lower that metal by about 8 meV per Sr atom), fcc Ir and diamond Si.", "Our list of phases has no other structure of this formula, so none was compared."], "values": {"formation_energy_eV_per_atom": -0.846, "energy_above_hull_meV_per_atom": 49, "cohesive_energy_eV_per_atom": 6.11, "band_gap_eV": 0.0, "states_at_fermi_level_per_eV_per_atom": 0.39, "unenhanced_sommerfeld_coefficient_mJ_per_K2_per_mol_of_atoms": 0.93, "density_g_per_cm3": 10.47, "volume_Å3_per_atom": 18.0, "magnetic_order": "none", "formation_energy_with_spin_orbit_eV_per_atom": -0.822, "band_gap_with_spin_orbit_eV": 0.0, "states_at_fermi_level_with_spin_orbit_per_eV_per_atom": 0.39, "dimensions_of_bonding": 3, "is_polar": false, "nearest_neighbours_Å": {"Ir–Si": 2.38, "Sr–Si": 3.29}, "neighbours": {"Sr": "8 Si (4 at 3.29, 2 at 3.39 and 2 at 3.75 Å), 10 Ir (4 at 3.34, 2 at 3.36 and 4 at 3.39 Å) and 1 Sr at 3.54 Å", "Ir1": "4 Si at 2.41 Å, 4 Ir at 2.89 Å and 4 Sr at 3.36 Å", "Ir2": "4 Si at 2.43 Å, 4 Ir (2 at 2.85 and 2 at 2.89 Å) and 4 Sr at 3.39 Å", "Ir3": "4 Si at 2.38 Å, 2 Ir at 2.85 Å and 4 Sr at 3.34 Å", "Si": "5 Ir (2 at 2.38, 1 at 2.41 and 2 at 2.43 Å), 4 Si (1 at 3.29, 2 at 3.34 and 1 at 3.52 Å) and 4 Sr (2 at 3.29, 1 at 3.39 and 1 at 3.75 Å)"}, "lowest_mixture_of_other_formulas": [{"formula": "SrIr3Si2", "space_group": "Imma", "share_of_atoms": 0.545, "formation_energy_eV_per_atom": -0.841, "structure_is_by_analogy": true}, {"formula": "SrIr2Si2", "space_group": "I4/mmm", "share_of_atoms": 0.455, "formation_energy_eV_per_atom": -0.959, "structure_is_by_analogy": true}], "energy_above_that_mixture_meV_per_atom": 49}, "structure": {"cell": {"a": 5.703, "b": 10.063, "c": 13.8}, "sites": [["Sr", "8i", 0, 0, 0.3716], ["Ir", "4a", 0, 0, 0], ["Ir", "8e", 0.25, 0.25, 0], ["Ir", "8f", 0.25, 0.25, 0.25], ["Si", "16m", 0, 0.1634, 0.1275]], "relaxed_in": "r²SCAN", "before_relaxation": {"source": "a calculated one from the Alexandria database", "space_group": "Fmmm", "cell": {"a": 5.714, "b": 10.052, "c": 14.048}, "sites": [["Sr", "8i", 0, 0, 0.3721], ["Ir", "4a", 0, 0, 0], ["Ir", "8e", 0.25, 0.25, 0], ["Ir", "8f", 0.25, 0.25, 0.25], ["Si", "16m", 0, 0.1636, 0.1276]]}}, "notes_on_the_results": {"notes": ["The relaxed crystal is itself among the listed phases, one from Alexandria.", "No lower state came from starting with parallel or opposed spins."]}, "run_times": {"relaxation_and_ground_state": ["The learned potential PET-MAD, first guess at the structure, which DFT may not use (11 atoms): 10 s on 4 vCPUs (AMD EPYC).", "Our DFT code, r²SCAN single point, 9 runs (11 atoms): from 10 s (160 k-points, light settings) to 24 s (160 k-points, spin-polarised, light settings) on 4 vCPUs (AMD EPYC), summing to 2.4 min.", "Our DFT code, r²SCAN single point, 3 runs (22 atoms, spin-polarised, light settings): from 15 s (80 k-points) to 28 s (96 k-points) on 16 vCPUs (AMD EPYC), summing to 69 s.", "Our DFT code, r²SCAN relaxation, 2 runs (11 atoms): 12 s (240 k-points, 6 steps) and 14 s (480 k-points, 5 steps) on 16 vCPUs (AMD EPYC).", "Our DFT code, r²SCAN single point with band energies (11 atoms, 240 k-points, bands at 195 k-points): 16 s on 16 vCPUs (AMD EPYC).", "Our DFT code, r²SCAN single point with density of states (11 atoms, 5×5×5 k-mesh, 10×10×10 k-mesh for the density of states): 11 s on 16 vCPUs (AMD EPYC).", "Our DFT code, r²SCAN+SOC single point with density of states (11 atoms, 5×5×5 k-mesh, 10×10×10 k-mesh for the density of states): 32 s on 16 vCPUs (AMD EPYC).", "Together these used 51 vCPU-minutes."]}}